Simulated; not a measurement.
{"formula": "KNpH2Cl8", "space_group": "P-1", "property": "phonon spectrum", "method": {"name": "harmonic phonons by finite displacements in r²SCAN+rVV10", "program": "The DFT code for the forces and phonopy 4.13 for the interpolation, with our own scripts for the force constants and sums", "known_error": "Our tests against measurement had no spectrum whose electrons changed their state."}, "notes": ["Wavevectors q are in the reciprocal axes of the conventional cell.", "The vibrations are calculated without spin–orbit coupling, which can shift them with such heavy atoms.", "We haven't tested the vibrations of any compound of Np, Pu, Am or Cm against measurement.", "The remaining notes are on the crystal's structure and ground state.", "A partly filled 5f shell has several states in r²SCAN, and a calculation can end in one that is up to 0.1 eV per atom above the lowest, with another gap and another ranking of the magnetic orders.", "The ground state's moments on neptunium are the spins alone, without the orbital moments that spin–orbit coupling brings. The real moments on neptunium, and their order, may be quite different, or they may vanish.", "r²SCAN puts the filled 5f levels of neptunium too high and the empty ones too low, so the real gap may be much wider than r²SCAN's, as it was by 1.5 to 2 eV in our tests of three dioxides.", "With spin–orbit coupling a gap in r²SCAN+rVV10 is usually too narrow, so it needn't be nearer the real one than the gap without.", "r²SCAN+rVV10 can choose the wrong magnetic order, or give one to a crystal that really has none."], "caution": "Some of these results are doubtful; see the notes after them.", "values": {"has_imaginary_modes": null, "highest_frequency_cm-1": null, "mean_frequency_cm-1": null, "zero_point_energy_meV_per_atom": null, "vibrational_entropy_J_per_K_mol_atoms": null, "isochoric_heat_capacity_J_per_K_mol_atoms": null}, "structure": {"cell": {"a": 6.54, "b": 6.663, "c": 7.191, "alpha": 78.58, "beta": 89.44, "gamma": 85.68}, "sites": [["K", "1a", 0, 0, 0], ["Np", "1g", 0, 0.5, 0.5], ["H", "2i", 0.3688, 0.1798, 0.289], ["Cl", "2i", 0.2186, 0.1593, 0.5843], ["Cl", "2i", 0.2863, 0.6611, 0.3051], ["Cl", "2i", 0.1286, 0.6086, 0.7878], ["Cl", "2i", 0.4083, 0.1937, 0.11]], "relaxed_in": "r²SCAN+rVV10", "starting_structure": "a calculated one from the Alexandria database"}, "ground_state": {"method": "r²SCAN+rVV10", "program": "dft", "energy_above_hull_meV_per_atom": 11, "magnetic_order": "antiferromagnetic"}, "notes_on_the_results": {"notes": ["The spectrum isn't settled, since shifts of the atoms by about 0.003 Å changed the energy or the moments by more than harmonic forces allow.", "So the following numbers, which the forces give all the same, don't count as values. They may be far off, and show neither that the crystal is stable nor that it would distort. They were found by frozen waves at 8 distinct wavevectors, interpolated by phonopy from a superlattice that is at least 13 Å across. The lowest mode is 297i cm⁻¹ at q = (0, 1/2, 0).", "At Γ the optical modes are at 43, 52, 55, 66, 67, 75, 80, 84, 87, 94, 94, 104, 104, 112, 116, 124, 127, 132, 134, 134, 141, 245, 273, 276, 282, 311, 316, 318, 326, 367, 370, 2723 and 2724 cm⁻¹. That is without the field of a longitudinal wave, with which the highest is 2761 cm⁻¹. The whole spectrum's top is 2763 cm⁻¹.", "On the zone's boundary, where a wave doubles the cell, the lowest mode at each point is 297i cm⁻¹ at q = (0, 1/2, 0), 279i cm⁻¹ at q = (1/2, 1/2, 0), 241i cm⁻¹ at q = (1/2, 0, 0), 230i cm⁻¹ at q = (1/2, 1/2, 1/2), 222i cm⁻¹ at q = (0, 0, 1/2), 205i cm⁻¹ at q = (1/2, 0, 1/2) and 202i cm⁻¹ at q = (0, 1/2, 1/2).", "With every imaginary mode, which is 12.0% of all, taken as a real one of the same size, the sums over the zone give a mean frequency of 304 cm⁻¹, a zero-point energy of 56.6 meV per atom, and at 298 K an entropy of 36.9 and a heat capacity of 22.0 J/(K·mol of atoms). The lowest gap in the spectrum runs from 198 to 236 cm⁻¹.", "The remaining notes are on the crystal's structure and ground state.", "The crystal's relaxation moved far from the starting structure."]}, "run_times": {"this_property": ["r²SCAN+rVV10 single point, 178 runs (spin-polarised): from 6.2 min (24 atoms, 48 k-points) to 81 min (48 atoms, 24 k-points) on 16 vCPUs, summing to 63 h.", "PBEsol+U single point, 2 runs (24 atoms, 18 k-points, spin-polarised): 15 s to 4.8 min each on 16 vCPUs (Intel Xeon).", "PBEsol+U single point, 2 runs (24 atoms, 9 k-points, spin-polarised, light settings): 8 to 18 s each on 4 vCPUs (AMD EPYC).", "PBEsol+U search for the lowest filling of the orbitals, 2 runs (24 atoms, spin-polarised, light settings): 16 s (9 k-points) and 93 s (4 k-points) on 4 vCPUs.", "PBEsol+U relaxation, stopped by an error (24 atoms, 18 k-points, spin-polarised, 30 steps): 7.8 min on 16 vCPUs (Intel Xeon).", "PBEsol+U relaxation, 2 runs (24 atoms, spin-polarised, 2 steps): 55 s (60 k-points) and 56 s (16 k-points) on 16 vCPUs.", "PBEsol+U single point with band energies, 2 runs (24 atoms, 60 k-points, spin-polarised): 57 s (bands at 52 k-points) and 63 s (bands at 72 k-points) on 16 vCPUs (Intel Xeon).", "PBEsol+U DFPT permittivity and Born charges with their ground state (24 atoms, 24 k-points, 32-point k-mesh for the field's response in a reduced basis, spin-polarised): 7.5 min on 16 vCPUs (Intel Xeon).", "phonopy, phonon spectrum and thermal properties from given force constants (12 atoms): 11 s on 4 vCPUs (Intel Xeon).", "Together these used 1010 vCPU-hours."]}}